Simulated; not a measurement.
{"formula": "Ba2Sr2Pd", "space_group": "P4/mmm", "property": "Bader charges", "method": {"name": "r²SCAN, with Bader's analysis of the density", "program": "our DFT code", "known_error": "In our tests on over 100 crystals, our DFT code's and VASP's mean charges of an element differed by 0.01 e in the median, and by about 0.3 e at most, in perchlorates, where our DFT code's match a calculation with all the electrons."}, "notes": ["Sites are numbered by element in the order of the structure's list, and are given only where an element's atoms differ by 0.05 e or more.", "A Bader charge is not an oxidation state: in a salt it's usually smaller, and in an alloy it also counts how the atoms share the space.", "Our own script averages the atoms' charges, and gives any maximum of the density on a bond between two like atoms of a non-metal or metalloid to those atoms.", "Electrons between the atoms, as in an electride, count as an atom's unless the density has a maximum there."], "structure": {"cell": {"a": 6.351, "c": 6.206}, "sites": [["Ba", "2e", 0, 0.5, 0.5], ["Sr", "1a", 0, 0, 0], ["Sr", "1c", 0.5, 0.5, 0], ["Pd", "1b", 0, 0, 0.5]], "relaxed_in": "r²SCAN", "starting_structure": "a calculated one from the Alexandria database"}, "values": {"mean_charges_e": {"Ba": 0.87, "Sr": 0.09, "Pd": -1.91}, "charges_of_unlike_sites_e": {"Sr1": 0.89, "Sr2": -0.71}, "mean_basin_volumes_Å3": {"Ba": 41.4, "Sr": 59.5, "Pd": 48.4}}, "ground_state": {"method": "r²SCAN", "program": "our DFT code", "energy_above_hull_meV_per_atom": 29, "magnetic_order": "none"}, "run_times": {"this_property": ["Our DFT code, r²SCAN single point with Bader charges (5 atoms, 360 k-points): 14 s on 4 vCPUs (AMD EPYC)."]}}